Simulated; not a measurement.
{"formula": "C5H10Br2O2", "space_group": "P2_1/c", "property": "band gap under pressure", "method": {"name": "r²SCAN+rVV10, from cells of slightly less and more volume with the shape and atoms relaxed, at 0 K", "program": "dft", "known_error": "In our tests of r²SCAN on nine mostly stiff crystals without moments, the gap's dE/d ln V was on average 1.0 eV from the measured one and its dE/dP 7 meV per GPa, though a soft crystal's error per GPa can be many times that."}, "notes": ["Its molecules, chains or layers are only weakly bound to one another, so the modulus, and any slope per GPa, is rough.", "The remaining notes are on the crystal's structure and ground state.", "In a crystal of molecules, the gap in r²SCAN+rVV10 was typically 35 to 45% narrower than by G₀W₀ in our tests."], "caution": "Some of these results are doubtful; see the notes after them.", "structure": {"cell": {"a": 5.51, "b": 9.421, "c": 15.408, "beta": 102.91}, "sites": [["C", "4e", 0.008, 0.2255, 0.4858], ["C", "4e", 0.0213, 0.3173, 0.4063], ["C", "4e", 0.2308, 0.5255, 0.7149], ["C", "4e", 0.2412, 0.6392, 0.6452], ["C", "4e", 0.3939, 0.7345, 0.1866], ["H", "4e", 0.0693, 0.717, 0.4654], ["H", "4e", 0.0937, 0.6272, 0.0328], ["H", "4e", 0.1092, 0.2425, 0.8607], ["H", "4e", 0.1409, 0.0705, 0.1842], ["H", "4e", 0.2649, 0.512, 0.5424], ["H", "4e", 0.3245, 0.0652, 0.9202], ["H", "4e", 0.3014, 0.679, 0.2323], ["H", "4e", 0.4183, 0.5038, 0.7525], ["H", "4e", 0.4235, 0.6604, 0.1355], ["H", "4e", 0.4252, 0.2288, 0.7758], ["O", "4e", 0.1592, 0.0569, 0.9343], ["O", "4e", 0.3743, 0.5724, 0.5866], ["Br", "4e", 0.0418, 0.5808, 0.8038], ["Br", "4e", 0.3449, 0.1676, 0.5485]], "relaxed_in": "r²SCAN+rVV10", "starting_structure": "a measured one from the Crystallography Open Database"}, "values": {"gap_slope_with_pressure_meV_per_GPa": -23.5, "gap_slope_with_log_volume_eV": 0.32, "least_direct_gap_slope_with_log_volume_eV": 0.44, "hydrostatic_bulk_modulus_GPa": 13.5}, "ground_state": {"method": "r²SCAN+rVV10", "program": "dft", "energy_above_hull_meV_per_atom": 150, "band_gap_eV": 5.16, "magnetic_order": "none"}, "notes_on_the_results": {"notes": ["With 2% less and more volume (steps of 0.02 in ln V), and the shape and atoms relaxed, the pressure changes by +0.29 and −0.25 GPa, which is a bulk modulus of 13.5 GPa. Each 1% of volume changes a by 0.18%, b by 0.48% and c by 0.35%, and the angles too.", "The r²SCAN+rVV10 gap changes by −7 meV when squeezed and by +6 meV when stretched, so dE/d ln V is 0.32 eV and dE/dP is −23.5 meV per GPa.", "The least direct gap changes by −10 meV when squeezed and by +8 meV when stretched, so its dE/d ln V is 0.44 eV and its dE/dP is −33.0 meV per GPa.", "A slope of under 1 eV in the volume is within the method's error, so even its sign is unsure."]}, "run_times": {"this_property": ["r²SCAN+rVV10 relaxation in a fixed cell, 7 runs (76 atoms, 48 k-points): from 56 s (1 step) to 6.7 min (8 steps) on 16 vCPUs, summing to 32 min.", "r²SCAN+rVV10 single point with band energies, 3 runs (76 atoms, 16 k-points): from 56 s to 82 s (both of those: bands at 49 k-points) on 16 vCPUs, summing to 3.4 min.", "Together these used 9.4 vCPU-hours."]}}